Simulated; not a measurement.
{"formula": "Th7Rh3", "space_group": "P6_3mc", "property": "relaxed structure and ground state", "method": {"name": "LAK", "program": "VASP 6.6.1", "in_general": "The crystal is relaxed with density functional theory in VASP, a plane-wave PAW code, using LAK, a meta-GGA functional, with spin. DFT starts from a learned potential's guess (PET-MAD or PET-OMat) where that lies near the starting structure, and from the starting structure too where the guess goes far. A few collinear magnetic orders are tried wherever a moment survives, and the relaxation keeps the starting symmetry unless such an order lowers it. All this is at 0 K, for perfectly ordered crystals, without zero-point energy, spin–orbit coupling, a Hubbard U or long-range dispersion forces. VASP gives the energies, forces and stresses, and our own optimiser moves the atoms and the cell, with the stress corrected for the finite cutoff."}, "notes": ["Thorium has no stable isotope, so this crystal is radioactive."], "values": {"volume_Å3_per_atom": 29.01, "density_g_per_cm3": 11.07, "formation_energy_eV_per_atom": -0.636, "band_gap_eV": 0.0, "magnetic_order": "ferromagnetic", "net_spin_moment_μB_per_formula_unit": 1.04, "largest_atomic_spin_moment_μB": 0.07}, "structure": {"cell": {"a": 10.166, "c": 6.482}, "sites": [["Th", "2b", "1/3", "2/3", 0], ["Th", "6c", 0.126, 0.874, 0.1852], ["Th", "6c", 0.4566, 0.5434, 0.4821], ["Rh", "6c", 0.1856, 0.8144, 0.7322]], "relaxed_in": "LAK", "starting_structure": "a measured one from the Crystallography Open Database", "before_relaxation": {"space_group": "P6_3mc", "cell": {"a": 10.028, "c": 6.293}, "sites": [["Th", "2b", "1/3", "2/3", 0], ["Th", "6c", 0.126, 0.874, 0.19], ["Th", "6c", 0.456, 0.544, 0.47], ["Rh", "6c", 0.185, 0.815, 0.75]]}}, "measured": ["Measured at an unlisted temperature: a = 10.028 Å and c = 6.293 Å (Ferro and Rambaldi, Acta Crystallographica 14, 1094, 1961; COD 2310902). The relaxed volume is 5.9% larger. In the measured cell, the relaxed fractional coordinates put every atom within 0.10 Å of its measured place."], "notes_on_the_results": {"notes": ["Relaxed Th₇Rh₃: space group P6_3mc, 20 atoms in the primitive cell, 29.01 Å³ per atom, 11.07 g/cm³", "Neighbours: Th1 has 3 Rh at 3.13 Å and 12 Th at 3.70 to 4.00 Å. Th2 has 4 Rh (2 at 2.91, 1 at 3.12 and 1 at 3.70 Å) and 11 Th at 3.72 to 3.93 Å. Th3 has 4 Rh (2 at 2.91 and 2 at 3.67 Å, the nearest two 102° apart) and 11 Th at 3.58 to 4.00 Å. Rh has 9 Th (6 at 2.91 to 3.13 and 3 at 3.67 to 3.70 Å).", "Formation energy: −0.636 eV per atom, from fcc Th (space group Fm-3m) and fcc Rh (space group Fm-3m).", "Magnetism: undecided, since no order with opposed spins was tried. The results here are for parallel spins, which make it ferromagnetic, with a net moment of 1.04 μB per formula unit (μ₀M = 0.042 T). The moments within atomic spheres, whose radii are about 0.4 of each atom's shortest bond and so grow with it, are Th1 0.05, Th3 0.07 μB. DFT often gives a metal weak moments that the real one lacks, so these may not be real.", "This is the lowest state found from two collinear starts. On the structure relaxed from parallel spins, rougher runs with fewer k-points give the states these energies in meV per magnetic atom: parallel, 0; no moments, +18.0. With each relaxed and with the full k-points, the best other state lies 13.8 meV per magnetic atom higher. Most of the moment lies outside the spheres of the atoms that count as magnetic, so these energies aren't couplings between those atoms' spins, and aren't counted as such. The atoms that count as magnetic here are 4/7 of the Th.", "Band gap (LAK): none, so it is a metal. The density of states at the Fermi level, averaged over about 0.1 eV, is 0.84 per eV per atom. Its spin polarisation is 11%, in favour of the majority spin."]}, "run_times": {"this_calculation": ["VASP, LAK single point, 2 runs (20 atoms, light settings): 19 min (80 k-points) and 33 min (12 k-points, spin-polarised) on 4 vCPUs (AMD EPYC).", "VASP, LAK single point, 3 runs (20 atoms): from 11 min (96 k-points) to 91 min (96 k-points, spin-polarised) on 16 vCPUs, summing to 2.2 h.", "The learned potential PET-OMat, finite-difference Hessian to precondition DFT's relaxation, 4 runs (20 atoms): 8 to 11 s each on 4 vCPUs, summing to 37 s.", "VASP, LAK relaxation, 4 runs (20 atoms): from 32 min (45 k-points, 6 steps) to 4.4 h (96 k-points, spin-polarised, 7 steps) on 16 vCPUs, summing to 7.4 h.", "VASP, LAK single point with band energies (20 atoms, 96 k-points, bands at 42 k-points, spin-polarised): 92 min on 16 vCPUs (AMD EPYC).", "Together these used 182 vCPU-hours."]}}